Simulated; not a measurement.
{"formula": "C7H2F5NO", "space_group": "P2_1/c", "property": "Bader charges", "method": {"name": "r²SCAN+rVV10, with Bader's analysis of the density", "program": "our DFT code", "known_error": "In our tests on over 100 crystals, our DFT code's and VASP's mean charges of an element differed by 0.01 e in the median, and by about 0.3 e at most, in perchlorates, where our DFT code's match a calculation with all the electrons."}, "notes": ["Sites are numbered by element in the order of the structure's list, and are given only where an element's atoms differ by 0.05 e or more.", "A Bader charge is not an oxidation state: in a salt it's usually smaller, and in an alloy it also counts how the atoms share the space.", "Our own script averages the atoms' charges, and gives any maximum of the density on a bond between two like atoms of a non-metal or metalloid to those atoms.", "The remaining notes are on the crystal's structure and ground state.", "In a crystal of molecules, the gap in r²SCAN+rVV10 was typically 35 to 45% narrower than by G₀W₀ in our tests."], "values": {"mean_charges_e": {"C": 0.7, "H": 0.51, "O": -1.25, "N": -1.34, "F": -0.67}, "charges_of_unlike_sites_e": {"C1": 1.61, "C2": 0.07, "C3": 0.62, "C4": 0.62, "C5": 0.64, "C6": 0.66, "C7": 0.66}, "mean_basin_volumes_Å3": {"C": 8.1, "H": 2.5, "O": 16.5, "N": 17.0, "F": 14.9}}, "structure": {"cell": {"a": 12.431, "b": 6.066, "c": 9.477, "beta": 101.79}, "sites": [["C", "4e", 0.116, 0.2218, 0.47], ["C", "4e", 0.2033, 0.1185, 0.9492], ["C", "4e", 0.2108, 0.5876, 0.5158], ["C", "4e", 0.2855, 0.1725, 0.8747], ["C", "4e", 0.2953, 0.7327, 0.5082], ["C", "4e", 0.3722, 0.0316, 0.8689], ["C", "4e", 0.3765, 0.673, 0.4348], ["H", "4e", 0.0121, -0.0127, 0.3712], ["H", "4e", 0.0885, 0.1263, 0.259], ["O", "4e", 0.0906, 0.2086, 0.5898], ["N", "4e", 0.0717, 0.0976, 0.358], ["F", "4e", 0.1357, 0.6535, 0.5891], ["F", "4e", 0.2861, 0.1327, 0.3094], ["F", "4e", 0.2999, 0.5714, 0.0725], ["F", "4e", 0.4512, 0.0915, 0.8011], ["F", "4e", 0.4586, 0.6903, 0.9293]], "relaxed_in": "r²SCAN+rVV10", "starting_structure": "a measured one from the Crystallography Open Database"}, "ground_state": {"method": "r²SCAN+rVV10", "program": "our DFT code", "energy_above_hull_meV_per_atom": 276, "magnetic_order": "none"}, "notes_on_the_results": {"notes": ["The basins leave out 3% of the cell, where the density is under 0.001 electrons per bohr³.", "The remaining notes are on the crystal's structure and ground state.", "Its volume ends 6% smaller than in the measured structure from which it began. The calculation leaves out thermal and zero-point expansion."]}, "run_times": {"this_property": ["Our DFT code, r²SCAN+rVV10 single point with Bader charges (64 atoms, 60 k-points): 52 s on 16 vCPUs (Intel Xeon)."]}}